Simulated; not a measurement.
{"formula": "CuIn0.733Sc0.267O2", "space_group": "R-3m", "property": "random alloy", "of": {"alloy": "CuIn1-xScxO2", "x": 0.267}, "method": {"name": "r²SCAN on a special quasirandom cell of 120 atoms, at 0 K and without the entropy of mixing; the gap is HSE06's without spin–orbit coupling, self-consistent on one k-point, plus what a dense mesh adds in the end members, and with degenerate band edges averaged", "program": "The DFT code, and icet 4.0 for the arrangement", "known_error": "In our tests on 80 compounds of Cu or Ag, HSE06 missed the measured gap by 0.35 eV on average, and was usually too narrow; in 15 alloys, mostly of tetrahedral semiconductors, its bowing was 0.2 eV off on average."}, "notes": ["The distances are means over each shared site's 6 nearest atoms.", "r²SCAN binds monovalent Cu in oxides too weakly against divalent Cu and the metal, by about 0.1 eV for each Cu atom in our test against measurement. So it makes Cu₂O unstable against CuO and Cu, though the real one is stable.", "Coordinates of k are in the reciprocal axes of the conventional cell."], "values": {"band_gap_eV": 2.19, "band_gap_with_spin_orbit_eV": 2.18, "gap_type": "indirect", "valence_top_at": "near k = (0.28, 0.37, 0.87)", "conduction_bottom_at": "Γ", "bowing_at_this_x_eV": 0.71, "end_members_gaps_in_this_structure_eV": {"CuInO2": 1.69, "CuScO2": 3.6}, "mixing_energy_meV_per_atom": 11.8, "interaction_parameter_eV_per_shared_site": 0.242, "formation_energy_eV_per_atom": -1.654, "density_g_per_cm3": 5.92, "volume_Å3_per_atom": 13.44, "volume_above_vegards_law_percent": 0.2, "mean_nearest_neighbour_distances_Å": {"In–O": 2.18, "Sc–O": 2.13}}, "structure": {"cell": {"a": 3.286, "c": 17.248}, "sites": [["Cu", "3a", 0, 0, 0], [{"In": 0.733, "Sc": 0.267}, "3b", 0, 0, 0.5], ["O", "6c", 0, 0, 0.1059]], "relaxed_in": "r²SCAN", "starting_structure": "one between the relaxed CuInO2 and CuScO2, both begun in the structure of CuInO2, which is a measured one from the Crystallography Open Database"}, "ground_state": {"method": "r²SCAN", "program": "dft", "energy_above_hull_meV_per_atom": 30}, "notes_on_the_results": {"notes": ["The bowing is of the gap from near k = (0.28, 0.37, 0.87) to Γ, which is 1.69 eV in CuInO2 and 4.10 in CuScO2.", "Among measured and predicted phases the hull is of In2O3 (Ia-3), CuO (C2/c), Sc2O3 (Ia-3) and Cu, and lies 18 meV per atom below the end members in this structure, from which the mixing energy is taken.", "The structure is the supercell's average, in CuInO2's symmetry, and the atoms lie up to 0.06 Å from its sites. A learned potential took the relaxation's first steps, and DFT finished it.", "The formation energy is relative to fcc Cu, tetragonal In, hcp Sc (ferromagnetic in r²SCAN, unlike the real metal; the moments lower that metal by about 40 meV per Sc atom) and O₂ molecules."]}, "run_times": {"this_property": ["r²SCAN single point, 4 runs: from 3 s (4 atoms, 256 k-points, light settings) to 5 s (8 atoms, 128 k-points, spin-polarised, light settings) on 4 vCPUs, summing to 16 s.", "r²SCAN relaxation (4 atoms, 432 k-points, 5 steps): 4 s on 4 vCPUs (AMD EPYC 9R45).", "r²SCAN single point with band energies, 2 runs (4 atoms, 500 k-points): 6 s (bands at 27 k-points) and 9 s (bands at 214 k-points) on 4 vCPUs (Intel Xeon).", "The learned potential PET-MAD, first guess at the structure, which DFT may not use (4 atoms): 12 s on 4 vCPUs (AMD EPYC).", "r²SCAN single point, 5 runs (4 atoms): from 7 s (196 k-points, spin-polarised) to 17 s (240 k-points) on 4 vCPUs, summing to 55 s.", "r²SCAN relaxation, 3 runs (4 atoms): from 6 s (108 k-points, 2 steps) to 16 s (196 k-points, 4 steps) on 4 vCPUs (Intel Xeon), summing to 29 s.", "r²SCAN relaxation (120 atoms, 2×2×2 k-mesh, 4 steps): 2.4 min on 16 vCPUs (Intel Xeon).", "r²SCAN single point with band energies, 5 runs (4 atoms): from 6 s (196 k-points, bands at 150 k-points) to 11 s (196 k-points, bands at 31 k-points) on 4 vCPUs (Intel Xeon), summing to 36 s.", "r²SCAN single point with band energies (120 atoms, 1 k-point, bands at 19 k-points): 3.7 min on 16 vCPUs (Intel Xeon).", "The learned potential PET-MAD, relaxations of the shaken end members, with the choice of their supercell (120 atoms): 72 s on 4 vCPUs (AMD EPYC).", "HSE06 single point with band energies, 4 runs (4 atoms, bands at 6 k-points): from 5 s (196 k-points) to 15 s (30 k-points) on 16 vCPUs, summing to 37 s.", "icet and the learned potential PET-MAD, search for a special quasirandom structure, and its relaxation to start DFT from (120 atoms): 59 s on 4 vCPUs (AMD EPYC).", "r²SCAN+SOC single point with band energies, 2 runs (4 atoms, 30 k-points, bands at 6 k-points): 17 to 19 s each on 4 vCPUs (Intel Xeon).", "HSE06 single point with unfolded bands (120 atoms, 1 k-point, bands at 5 k-points): 53 min on 16 vCPUs (AMD EPYC).", "Together these used 16 vCPU-hours.", "Its runs, timed or not, include those on its pure end members."]}}